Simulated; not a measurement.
{"formula": "Cs2RbAuF6", "space_group": "Fm-3m", "property": "orbital make-up of the electronic states", "method": {"name": "r²SCAN, with Löwdin's projections of the states", "program": "our DFT code", "known_error": "In our tests on 61 crystals, our DFT code and VASP agreed within 0.05 eV on a centre and 1 point on a share nine times in ten, but another choice of orbitals often changes a share by 10 to 60% of itself, and typically moves a centre by 0.1 eV, or by 0.3 for an early metal's d and 0.7 for a metal's p."}, "notes": ["Our DFT code projects the states on free atoms' orbitals, made orthogonal by Löwdin's method, and our own script averages over energy, so counts and shares are approximate.", "A shell's centre is the mean energy of the middle 80% of its filled states, over all its element's atoms, and its marks are the means around their 10% and 90% points. Its count includes its share of the bonds, so a formally empty shell has one too.", "What a shell has below the lowest energy that is counted, as in the 2s bands of N, O and F, is left out, so its count can be short.", "Energies are from the valence-band top, and states are counted down to −12 eV, or −17 for Cs 5p and Rb 4p. A shell may have gaps between its marks, so its centre is a mean and needn't be a level. Weight in a distant band can pull a mark far out, and the centre too.", "The shares of the highest filled and the lowest empty state are means over any states that are degenerate with them. Those within 0.3 eV can differ, since a flatter band nearby can outweigh that state.", "The rest of the states lies in shells that aren't named, such as most elements' outer s, or in no orbital, as between the atoms. Most metals' empty p shells aren't projected on, so their neighbours' counts and shares take in part of that weight.", "The empty d shell of Cs isn't projected on, so the other atoms' shares take in part of that weight.", "These states are calculated without spin–orbit coupling, which would split Au 5d, Cs 5p and Rb 4p.", "The remaining notes are on the crystal's structure and ground state.", "r²SCAN can choose the wrong magnetic order, or give one to a crystal that really has none."], "caution": "The crystal's structure or ground state is in some doubt; see the notes after the results.", "values": {"filled_shells": {"Cs 5p": {"electrons_per_atom": 6.0, "centre_eV": -6.85, "lower_mark_eV": -7.0, "upper_mark_eV": -6.5}, "Rb 4p": {"electrons_per_atom": 5.9, "centre_eV": -8.79, "lower_mark_eV": -8.8, "upper_mark_eV": -7.4}, "Au 5d": {"electrons_per_atom": 8.7, "centre_eV": -3.52, "lower_mark_eV": -5.8, "upper_mark_eV": -0.7}, "F 2p": {"electrons_per_atom": 5.7, "centre_eV": -3.08, "lower_mark_eV": -5.1, "upper_mark_eV": -1.8}}, "shares_within_0.3_eV_of_the_valence_band_top_percent": {"F 2p": 52, "Au 5d": 44, "the rest": 3}, "shares_within_0.3_eV_of_the_conduction_band_bottom_percent": {"Au 5d": 55, "F 2p": 41, "the rest": 4}, "shares_of_the_highest_filled_state_percent": {"F 2p": 53, "Au 5d": 44, "the rest": 3}, "shares_of_the_lowest_empty_state_percent": {"Au 5d": 55, "F 2p": 41, "the rest": 5}}, "structure": {"cell": {"a": 9.48}, "sites": [["Cs", "8c", 0.25, 0.25, 0.25], ["Rb", "4a", 0, 0, 0], ["Au", "4b", 0.5, 0.5, 0.5], ["F", "24e", 0.2769, 0, 0]], "relaxed_in": "r²SCAN", "starting_structure": "a calculated one from the Materials Project"}, "ground_state": {"method": "r²SCAN", "program": "our DFT code", "energy_above_hull_meV_per_atom": 42, "magnetic_order": "antiferromagnetic"}, "notes_on_the_results": {"notes": ["The highest energy at which Cs 5p holds most of the states is −6.64 eV, and the next band begins 0.50 eV above that. The highest energy at which Rb 4p holds most of the states is −8.69 eV, and the next band begins 1.55 eV above that.", "The remaining notes are on the crystal's structure and ground state.", "Without a U, the gap in r²SCAN of a compound with moments on an open d shell can be several times too narrow."]}, "run_times": {"this_property": ["Our DFT code, r²SCAN single point with density of states (20 atoms, 5×5×5 k-mesh, 10×10×10 k-mesh for the density of states, spin-polarised): 90 s on 16 vCPUs (Intel Xeon)."]}}